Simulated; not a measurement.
{"formula": "RhPd5Au6", "space_group": "Immm", "property": "Mössbauer parameters", "of": {"nucleus": "197Au"}, "method": {"name": "r²SCAN", "program": "dft", "known_error": "Those of linear gold(I) were 11 to 38% too small, and those of square-planar gold(III) up to 1.9 mm/s off, most of all where the measured one is near zero. These runs use the DFT code's usual PAW data, as the ground state did."}, "notes": ["The hyperfine field rests on the calculated magnetic order, leaves out its orbital and dipolar parts, which can be as large, and isn't given as a value. It has hardly been tested at this nucleus, and may be several times off.", "Spin–orbit coupling is left out, which can move the gradients at and beside Au. In our tests it moved some heavy elements' by next to nothing, and Bi's in Bi₂Se₃ by over half.", "The gradients are those of the magnetic state, whose order, uneven filling of the orbitals or slight distortion can give a site a gradient or an asymmetry that the structure's symmetry forbids.", "The remaining notes are on the crystal's structure and ground state.", "The magnetic orders were compared without spin–orbit coupling, which is strong on Rh, and can change which is lowest.", "r²SCAN can give a metal moments that are too large, or that the real one lacks, and can choose the wrong order."], "caution": "Some of these results are doubtful; see the notes after them.", "values": {"sites": {"Au1": {"isomer_shift_mm_per_s": null, "quadrupole_splitting_mm_per_s": 0.13, "Vzz_1e21_V_per_m2": 1.23, "asymmetry": 0.29, "Vzz_axis": "along a", "contact_hyperfine_field_T": null}, "Au2": {"isomer_shift_mm_per_s": null, "quadrupole_splitting_mm_per_s": 0.17, "Vzz_1e21_V_per_m2": 1.5, "asymmetry": 0.68, "Vzz_axis": "at 18° to its shortest bond (to Rh)", "contact_hyperfine_field_T": null}}}, "structure": {"cell": {"a": 4.023, "b": 7.936, "c": 12.092}, "sites": [["Rh", "2a", 0, 0, 0], ["Pd", "2d", 0.5, 0, 0.5], ["Pd", "4i", 0, 0, 0.333], ["Pd", "4j", 0.5, 0, 0.1645], ["Au", "4h", 0, 0.2497, 0.5], ["Au", "8l", 0, 0.2496, 0.1664]], "relaxed_in": "r²SCAN", "starting_structure": "a calculated one from the Alexandria database"}, "ground_state": {"method": "r²SCAN", "program": "dft", "energy_above_hull_meV_per_atom": 74, "magnetic_order": "ferromagnetic"}, "notes_on_the_results": {"notes": ["The parameters are for atoms at rest. Velocities are for the γ ray of 77.3 keV. The splitting has the sign of eQVzz, for the ground level's tabulated quadrupole moment Q of +547 mb (Stone, IAEA, INDC(NDS)-0833, 2021). A site's number counts its element's sites in the structure's order.", "At Au1 the isomer shift comes out as +0.56 mm/s.", "At Au1, a coarser mesh of k-points changes the quadrupole splitting by 0.01 mm/s.", "At Au1 the calculation gives a contact hyperfine field of −20.5 T, counted as positive along the crystal's net spin moment.", "At Au2 the isomer shift comes out as +0.41 mm/s.", "At Au2, a coarser mesh of k-points changes the quadrupole splitting by 0.01 mm/s.", "At Au2 the calculation gives a contact hyperfine field of −11.5 T, counted as positive along the crystal's net spin moment.", "By Löwdin's projections in the DFT code, Au1's d orbitals hold 9.70 electrons, and dxy + dx²−y² − (dxz + dyz)/2 − dz² is +0.01, with z along the axis of Vzz; Au2's d orbitals hold 9.71 electrons, and dxy + dx²−y² − (dxz + dyz)/2 − dz² is +0.02, with z along the axis of Vzz. These counts move charge from anions to cations, so they compare only between sites with like neighbours, and to about 0.03 electron. A positive imbalance makes Vzz more positive, but uneven p orbitals, which aren't counted, often outweigh it.", "The isomer shift is against a source in Pt, from the density at the nucleus by a straight line that is fitted to the measured shifts of 12 sites. It misses those by nearly a fifth of their range, so the shift isn't given as a value."]}, "run_times": {"this_property": ["r²SCAN single point with electric field gradients (12 atoms, 1,080 k-points, spin-polarised): 3.6 min on 16 vCPUs (Intel Xeon).", "r²SCAN single point with electric field gradients on a coarser k-mesh as a check (12 atoms, 432 k-points, spin-polarised): 50 s on 16 vCPUs (Intel Xeon).", "r²SCAN single point (12 atoms, 576 k-points, spin-polarised): 80 s on 16 vCPUs (Intel Xeon).", "Together these used 93 vCPU-minutes."]}}